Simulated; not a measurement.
{"formula": "NaCa3Sb2H", "space_group": "Immm", "property": "band gap", "method": {"name": "HSE06, without phonons or spin–orbit coupling, but for the values that name the coupling", "program": "dft", "known_error": "In our tests on 150 semiconductors to which it gave 1 to 4 eV, HSE06 missed the measured gap by 0.3 eV on average, and was up to about 1 eV too narrow in ionic ones."}, "notes": ["The change that spin–orbit coupling makes to the gap is from HSE06 made self-consistent with it.", "In our tests on 16 gaps under 4 eV, HSE06 with the coupling was 0.2 eV narrower than measured on average, and it can be 1 eV narrower in an ionic crystal.", "Coordinates of k are in the reciprocal axes of the conventional cell."], "structure": {"cell": {"a": 4.527, "b": 4.672, "c": 16.687}, "sites": [["Na", "2a", 0, 0, 0], ["Ca", "2c", 0.5, 0.5, 0], ["Ca", "4j", 0.5, 0, 0.174], ["Sb", "4j", 0.5, 0, 0.3636], ["H", "2b", 0, 0.5, 0.5]], "relaxed_in": "r²SCAN+rVV10", "starting_structure": "a calculated one from the Alexandria database"}, "values": {"band_gap_eV": 1.55, "gap_type": "indirect", "valence_top_at": "Γ", "conduction_bottom_at": "zone-boundary point k = (0.5, 0.5, 0)", "least_direct_gap_eV": 1.91, "least_direct_gap_at": "zone-boundary point k = (0, 0, 1)", "band_gap_with_spin_orbit_eV": 1.45, "least_direct_gap_with_spin_orbit_eV": 1.81}, "ground_state": {"method": "r²SCAN+rVV10", "program": "dft", "energy_above_hull_meV_per_atom": 3, "band_gap_eV": 1.26, "band_gap_with_spin_orbit_eV": 1.18, "magnetic_order": "none"}, "run_times": {"this_property": ["HSE06 single point with band energies, 2 runs (7 atoms, bands at 2 k-points): 5 s (25 k-points) and 15 s (128 k-points) on 16 vCPUs (AMD EPYC).", "HSE06+SOC single point with band energies (7 atoms, 25 k-points, bands at 2 k-points): 98 s on 16 vCPUs (Intel Xeon).", "Together these used 31 vCPU-minutes."]}}